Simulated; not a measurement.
{"formula": "CdSnP2", "space_group": "I-42d", "property": "relaxed structure and ground state", "method": {"name": "optB88-vdW", "program": "VASP 6.6.1", "in_general": "The crystal is relaxed with density functional theory in VASP, a plane-wave PAW code, using optB88-vdW, a nonlocal van der Waals functional, with spin. DFT starts from a learned potential's guess (PET-MAD or PET-OMat) where that lies near the starting structure, and from the starting structure too where the guess goes far. A few collinear magnetic orders are tried wherever a moment survives, and the relaxation keeps the starting symmetry unless such an order lowers it. All this is at 0 K, for perfectly ordered crystals, without zero-point energy, spin–orbit coupling or a Hubbard U. VASP gives the energies, forces and stresses, and our own optimiser moves the atoms and the cell, with the stress corrected for the finite cutoff."}, "values": {"volume_Å3_per_atom": 26.07, "density_g_per_cm3": 4.67, "formation_energy_eV_per_atom": -0.112, "band_gap_eV": 0.15, "least_direct_gap_eV": 0.15, "magnetic_order": "none"}, "structure": {"cell": {"a": 5.97, "c": 11.704}, "sites": [["Cd", "4a", 0, 0, 0], ["Sn", "4b", 0, 0, 0.5], ["P", "8d", 0.2554, 0.25, 0.125]], "relaxed_in": "optB88-vdW", "starting_structure": "a calculated one from the Materials Project", "before_relaxation": {"space_group": "I-42d", "cell": {"a": 5.931, "c": 11.618}, "sites": [["Cd", "4a", 0, 0, 0], ["Sn", "4b", 0, 0, 0.5], ["P", "8d", 0.2582, 0.25, 0.125]]}}, "notes_on_the_results": {"notes": ["Relaxed CdSnP₂: space group I-42d, 8 atoms in the primitive cell, 26.07 Å³ per atom, 4.67 g/cm³", "Neighbours: Cd has 4 P at 2.59 Å [CdP₄ tetrahedron]. Sn has 4 P at 2.55 Å [SnP₄ tetrahedron]. P has 2 Sn at 2.55 Å and 2 Cd at 2.59 Å.", "Formation energy: −0.112 eV per atom, from hcp Cd (space group P6_3/mmc), grey Sn (space group Fd-3m) and black P (space group Cmce; measured enthalpies start from red P or else from white P, which lies higher).", "Magnetism: no moments survive from a start with parallel spins.", "Band gap (optB88-vdW): 0.15 eV, direct, at Γ."]}, "run_times": {"this_calculation": ["VASP, optB88-vdW single point, 3 runs (8 atoms): from 34 s (3×3×3 k-mesh, spin-polarised, light settings) to 50 s (128 k-points) on 16 vCPUs (AMD EPYC), summing to 2.2 min.", "The learned potential PET-OMat, finite-difference Hessian to precondition DFT's relaxation (8 atoms): 11 s on 4 vCPUs (AMD EPYC).", "VASP, optB88-vdW relaxation (8 atoms, 75 k-points, 3 steps): 88 s on 16 vCPUs (AMD EPYC).", "VASP, optB88-vdW single point with band energies (8 atoms, 5×5×5 k-mesh, bands at 76 k-points): 2.5 min on 16 vCPUs (Intel Xeon).", "Together these used 99 vCPU-minutes."]}}